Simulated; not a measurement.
{"material": "amorphous SiO₂/largely crystalline HfO₂ with an oxide layer of 75% Ta and 25% Cs", "family": "dipole layers between amorphous silica and largely crystalline hafnia", "design": {"dopant": "Ta", "codopant": "Cs", "share": 25}, "added_cations_1e14_per_cm2": {"Cs": 1.81, "Ta": 5.44}, "method": "Learned potentials made this structure. NEP89 quenched the two films, and PET-MAD relaxed them, and then, with every mass set to 25 u, melted the middle of the stack at 5000 K, held it at 3200 K for 4.5 ps, cooled it to 1400 K in 9 ps and then to 100 K, and relaxed it. r²SCAN at 500 eV (PAW, Γ point, dipole correction) then relaxed it for up to 12 steps, towards 0.12 eV/Å. Atoms tagged 0 stayed where the potentials put them, and those tagged 2 moved as one body. The undoped stacks' and crystalline oxides' values were calculated beforehand in the DFT code, with the same PAW files. A threshold shift is the vacuum step of a blank, which is the same stack with a layer of HfO₂, less this stack's.", "check_against_measurements": "This method missed its check: for six elements, differences between mean shifts were 0.32 V off, where 0.25 was allowed and predicting no change gives 0.44. That supports a large change's direction, and not its size. The other quantities are unchecked. No measured shift was compared for Cs.", "limits": "There is no silicon channel, gate metal or fixed charge, and the layer was put at the interface by hand. The potentials have no explicit long-range electrostatics. PET-MAD's energies favour large dipoles more than r²SCAN's do, so it probably exaggerates differences between layers. The slab's free faces can set its gap. The melt's height is fixed by an assumed volume for each oxide, which the added thickness mostly repeats.", "note": "This is one small glass. Its step scatters from glass to glass by 0.6 to 1.2 V, depending on the layer, so only the mean of many is a prediction. A state's shares are as the DFT code divides it among the atoms, and another division would give other shares.", "zero_of_the_shifts": "The blank only adds HfO₂ to HfO₂, which should shift nothing, yet its vacuum step lies 0.26 ± 0.05 V from that of the stack with no layer, for an unknown cause. So the zero of these shifts is unsure by about that much, and those from the blank were mostly more negative than the measured ones.", "threshold_shift_of_all_cells_V": {"mean": -0.837, "standard_error": 0.093, "cells": 128, "mean_from_the_stack_with_no_layer": -0.572}, "r2SCAN": {"vacuum_step_hafnia_less_silica_eV": 0.231, "slab_gap_eV": 3.821, "highest_filled_state_shares": {"O": 0.94, "Si": 0.0, "Hf": 0.05, "Ta": 0.01, "Cs": 0.0}, "lowest_empty_state_shares": {"O": 0.73, "Si": 0.26, "Hf": 0.0, "Ta": 0.01, "Cs": 0.01}, "threshold_shift_V": -1.927, "largest_force_left_eV_per_angstrom": 0.109, "dopants": {"Cs": {"effective_coordination_number": 6.49, "oxygen_bond_angstrom": 3.123, "share_of_its_oxygens_on_Si": 0.29, "share_of_its_oxygens_on_Hf": 0.57}, "Ta": {"effective_coordination_number": 4.71, "oxygen_bond_angstrom": 1.924, "share_of_its_oxygens_on_Si": 0.0, "share_of_its_oxygens_on_Hf": 0.75}}, "Si_O_Si_bridges": 48, "oxygens_on_one_Si": 0, "O_O_bonds": 0}, "structure_from_the_learned_potentials": {"cell_angstrom": [10.5, 10.5, 30.0], "elements": "O O O O O Si Si O O O O O O O Si O O Si O O O Si Si Si Si O O Si O O O Si O Si O O O O O O O Si O O O Si O Si O O Si Si O O Si O Si O O Si Si O O O Si O Si O O Si O Si O O O O Hf Hf O Hf Hf O O O O O O O O Hf O O Hf Hf O Hf O Hf Hf O O O Hf O Hf Hf O Hf O Hf O O O O Hf O Hf Hf O Hf O Hf O Hf O O O O O O O O O O O O O O O Hf Hf Hf O O O O O O O Ta O O Cs Ta O O Ta Cs O O O O O Ta Ta O O Ta", "tags": "000100001100000111100001011101001111100100100110101111101101001110011110211212212211111222212122211111211222112122121222111211122212112221212112111111111111111111111111", "positions_angstrom": [[8.595, 2.858, 5.229], [7.49, 2.323, 7.539], [4.572, 2.184, 7.824], [4.358, 6.394, 12.138], [8.938, 7.068, 8.48], [7.246, 3.088, 6.13], [4.482, 1.883, 6.234], [7.182, 4.684, 6.413], [7.81, 3.058, 11.744], [4.908, 0.053, 9.383], [0.291, 10.341, 7.894], [3.583, 8.041, 5.777], [9.866, 8.601, 6.187], [5.073, 6.066, 6.341], [10.054, 2.414, 5.831], [9.984, 4.632, 11.567], [1.872, 5.597, 12.095], [4.88, 1.67, 9.298], [3.735, 2.179, 10.333], [5.875, 2.416, 5.55], [7.478, 7.368, 6.379], [3.532, 6.531, 6.381], [8.811, 2.454, 8.461], [4.509, 7.992, 11.824], [6.568, 6.095, 6.916], [8.791, 3.753, 9.385], [2.474, 10.051, 10.376], [3.896, 2.214, 11.951], [2.935, 6.519, 7.902], [3.404, 4.995, 10.023], [10.207, 0.818, 5.493], [3.209, 9.513, 6.365], [3.685, 3.767, 12.395], [10.148, 8.82, 11.683], [0.848, 9.672, 12.42], [2.864, 1.067, 12.525], [9.015, 1.151, 9.394], [2.65, 5.409, 5.567], [6.499, 6.269, 8.537], [6.291, 2.172, 9.906], [4.184, 0.282, 5.989], [2.167, 3.931, 6.108], [0.973, 5.715, 9.615], [8.343, 9.506, 8.006], [10.048, 2.59, 7.441], [7.672, 6.812, 9.529], [5.135, 1.074, 15.624], [9.527, 10.202, 8.903], [7.82, 5.697, 10.711], [0.786, 3.398, 5.405], [3.362, 5.177, 11.645], [2.372, 10.096, 11.992], [9.991, 9.386, 10.192], [4.278, 8.184, 10.218], [0.552, 5.793, 11.191], [2.064, 4.099, 7.743], [3.69, 9.494, 9.449], [3.362, 8.909, 12.563], [1.741, 9.798, 5.769], [8.561, 4.247, 10.893], [8.673, 8.107, 7.211], [3.147, 9.31, 7.967], [0.007, 7.256, 11.588], [5.941, 8.568, 12.352], [7.292, 9.139, 11.628], [3.262, 2.797, 5.704], [2.335, 5.307, 8.814], [7.345, 8.23, 10.268], [7.251, 0.264, 11.474], [6.772, 1.82, 11.423], [8.703, 8.909, 12.43], [0.245, 10.005, 6.303], [3.919, 2.778, 24.704], [4.993, 2.754, 21.002], [3.027, 10.187, 17.005], [1.477, 2.778, 24.765], [9.133, 0.756, 20.595], [2.627, 4.527, 24.339], [9.127, 8.027, 22.75], [1.678, 9.986, 18.483], [0.038, 6.276, 23.24], [9.168, 9.782, 24.701], [5.038, 6.349, 21.192], [2.625, 6.382, 20.597], [0.253, 3.777, 14.783], [5.024, 9.833, 21.104], [4.99, 0.854, 19.002], [9.167, 2.782, 24.703], [6.726, 2.779, 24.758], [2.626, 1.027, 24.338], [6.407, 1.03, 22.94], [7.751, 6.535, 20.639], [7.873, 4.529, 24.332], [3.326, 4.46, 20.744], [1.477, 9.776, 24.763], [0.04, 2.779, 23.234], [9.129, 1.035, 22.747], [0.913, 2.831, 19.172], [3.691, 1.045, 20.603], [10.348, 9.655, 21.156], [7.36, 1.356, 19.828], [9.912, 7.425, 18.78], [2.626, 8.026, 24.34], [2.078, 4.358, 18.067], [1.099, 6.184, 19.104], [5.288, 6.28, 23.23], [6.402, 4.53, 22.941], [7.873, 8.028, 24.332], [8.575, 9.533, 18.989], [6.01, 2.804, 19.133], [3.879, 1.03, 22.753], [8.671, 7.848, 16.214], [6.726, 6.28, 24.756], [3.92, 9.782, 24.71], [9.026, 6.182, 17.33], [3.878, 8.033, 22.753], [3.703, 8.09, 20.49], [7.876, 1.03, 24.33], [1.155, 1.028, 22.949], [0.042, 9.777, 23.234], [10.29, 6.405, 21.087], [9.061, 4.724, 20.641], [2.59, 9.872, 20.38], [5.289, 2.779, 23.231], [9.784, 4.834, 18.806], [9.852, 2.77, 20.863], [7.236, 4.259, 19.891], [1.153, 4.53, 22.953], [1.479, 6.277, 24.771], [3.922, 6.28, 24.707], [0.147, 0.886, 19.245], [6.727, 9.78, 24.758], [5.428, 7.986, 19.283], [2.233, 7.977, 18.783], [9.124, 4.535, 22.748], [3.875, 4.533, 22.75], [9.168, 6.278, 24.712], [1.243, 4.515, 20.304], [1.155, 8.023, 22.952], [6.46, 9.942, 19.523], [5.288, 9.78, 23.235], [9.098, 8.141, 20.615], [2.501, 2.541, 15.924], [6.404, 8.03, 22.941], [10.402, 2.796, 17.227], [7.065, 6.234, 17.917], [0.54, 5.93, 16.789], [2.863, 5.344, 15.321], [0.259, 9.586, 17.121], [6.955, 1.178, 16.125], [8.746, 0.339, 15.786], [2.499, 1.513, 18.597], [5.661, 4.83, 15.14], [6.183, 6.084, 19.58], [7.334, 2.458, 17.376], [7.794, 2.349, 14.77], [1.643, 4.378, 16.157], [1.861, 8.061, 15.155], [4.804, 4.736, 19.268], [8.512, 4.745, 16.009], [2.414, 2.586, 20.813], [6.894, 10.12, 17.328], [4.757, 2.921, 17.544], [9.306, 3.128, 15.739], [3.672, 1.52, 16.908], [5.438, 1.878, 12.372], [7.686, 9.612, 21.127], [8.918, 9.453, 17.072]]}, "structure_after_r2SCAN": {"cell_angstrom": [10.5, 10.5, 30.0], "elements": "O O O O O Si Si O O O O O O O Si O O Si O O O Si Si Si Si O O Si O O O Si O Si O O O O O O O Si O O O Si O Si O O Si Si O O Si O Si O O Si Si O O O Si O Si O O Si O Si O O O O Hf Hf O Hf Hf O O O O O O O O Hf O O Hf Hf O Hf O Hf Hf O O O Hf O Hf Hf O Hf O Hf O O O O Hf O Hf Hf O Hf O Hf O Hf O O O O O O O O O O O O O O O Hf Hf Hf O O O O O O O Ta O O Cs Ta O O Ta Cs O O O O O Ta Ta O O Ta", "tags": "000100001100000111100001011101001111100100100110101111101101001110011110211212212211111222212122211111211222112122121222111211122212112221212112111111111111111111111111", "positions_angstrom": [[8.595, 2.858, 5.229], [7.49, 2.323, 7.539], [4.572, 2.184, 7.824], [4.366, 6.358, 12.127], [8.938, 7.068, 8.48], [7.246, 3.088, 6.13], [4.482, 1.883, 6.234], [7.182, 4.684, 6.413], [7.806, 3.044, 11.741], [4.915, 0.031, 9.367], [0.291, 10.341, 7.894], [3.583, 8.041, 5.777], [9.866, 8.601, 6.187], [5.073, 6.066, 6.341], [10.054, 2.414, 5.831], [9.988, 4.629, 11.56], [1.877, 5.596, 12.074], [4.881, 1.65, 9.296], [3.72, 2.14, 10.314], [5.875, 2.416, 5.55], [7.478, 7.368, 6.379], [3.532, 6.531, 6.381], [8.811, 2.454, 8.461], [4.508, 7.961, 11.829], [6.568, 6.095, 6.916], [8.793, 3.75, 9.386], [2.481, 10.009, 10.398], [3.877, 2.176, 11.933], [2.935, 6.519, 7.902], [3.402, 4.98, 10.008], [10.207, 0.818, 5.493], [3.209, 9.513, 6.365], [3.664, 3.732, 12.355], [10.142, 8.818, 11.689], [0.839, 9.651, 12.431], [2.87, 1.025, 12.521], [9.016, 1.151, 9.384], [2.65, 5.409, 5.567], [6.499, 6.269, 8.537], [6.285, 2.16, 9.91], [4.184, 0.282, 5.989], [2.167, 3.931, 6.108], [0.969, 5.714, 9.601], [8.343, 9.506, 8.006], [10.048, 2.59, 7.441], [7.673, 6.807, 9.533], [4.92, 0.129, 15.548], [9.527, 10.202, 8.903], [7.821, 5.686, 10.705], [0.786, 3.398, 5.405], [3.366, 5.15, 11.633], [2.37, 10.048, 12.023], [9.983, 9.395, 10.197], [4.288, 8.162, 10.218], [0.549, 5.794, 11.179], [2.064, 4.099, 7.743], [3.693, 9.474, 9.459], [3.344, 8.842, 12.573], [1.741, 9.798, 5.769], [8.56, 4.237, 10.9], [8.673, 8.107, 7.211], [3.147, 9.31, 7.967], [-0.002, 7.253, 11.56], [5.937, 8.554, 12.345], [7.287, 9.127, 11.627], [3.262, 2.797, 5.704], [2.335, 5.307, 8.814], [7.346, 8.222, 10.262], [7.243, 0.247, 11.45], [6.764, 1.802, 11.433], [8.693, 8.892, 12.428], [0.245, 10.005, 6.303], [3.77, 1.866, 24.61], [4.854, 1.836, 20.903], [2.909, 9.233, 16.992], [1.329, 1.865, 24.671], [8.978, -0.155, 20.504], [2.478, 3.614, 24.245], [8.978, 7.114, 22.656], [1.528, 9.051, 18.436], [-0.11, 5.364, 23.146], [9.019, 8.869, 24.606], [4.898, 5.444, 21.086], [2.476, 5.465, 20.524], [0.041, 2.649, 14.719], [4.893, 8.92, 20.997], [4.839, -0.062, 18.894], [9.018, 1.869, 24.609], [6.577, 1.866, 24.664], [2.477, 0.114, 24.244], [6.258, 0.117, 22.845], [7.608, 5.625, 20.541], [7.724, 3.616, 24.238], [3.19, 3.55, 20.659], [1.328, 8.863, 24.669], [-0.109, 1.866, 23.14], [8.981, 0.123, 22.653], [0.773, 1.914, 19.115], [3.544, 0.128, 20.525], [10.199, 8.733, 21.053], [7.214, 0.435, 19.708], [9.766, 6.523, 18.647], [2.477, 7.113, 24.246], [1.87, 3.464, 17.965], [0.947, 5.27, 19.049], [5.139, 5.367, 23.136], [6.254, 3.617, 22.847], [7.725, 7.115, 24.238], [8.448, 8.626, 18.888], [5.858, 1.892, 19.046], [3.73, 0.117, 22.659], [8.545, 7.006, 16.111], [6.578, 5.367, 24.662], [3.771, 8.869, 24.616], [8.886, 5.27, 17.18], [3.729, 7.12, 22.659], [3.57, 7.164, 20.413], [7.727, 0.117, 24.236], [1.006, 0.115, 22.855], [-0.107, 8.864, 23.14], [10.15, 5.498, 20.978], [8.9, 3.817, 20.542], [2.455, 8.944, 20.319], [5.14, 1.866, 23.137], [9.629, 3.979, 18.716], [9.692, 1.861, 20.751], [7.083, 3.35, 19.794], [1.004, 3.617, 22.859], [1.33, 5.364, 24.677], [3.773, 5.367, 24.613], [-0.003, -0.043, 19.159], [6.578, 8.867, 24.664], [5.279, 7.069, 19.175], [2.079, 7.05, 18.711], [8.975, 3.622, 22.654], [3.726, 3.62, 22.656], [9.019, 5.366, 24.618], [1.103, 3.596, 20.232], [1.006, 7.111, 22.857], [6.311, 9.028, 19.414], [5.139, 8.867, 23.141], [8.961, 7.225, 20.51], [2.292, 1.553, 15.895], [6.255, 7.117, 22.847], [10.253, 1.885, 17.216], [6.915, 5.321, 17.799], [0.341, 4.987, 16.566], [2.633, 4.305, 15.155], [0.179, 8.659, 16.998], [6.735, 0.289, 16.047], [8.736, -0.292, 15.922], [2.351, 0.584, 18.56], [5.497, 4.005, 15.319], [6.053, 5.176, 19.473], [7.132, 1.578, 17.282], [7.526, 1.376, 14.653], [1.405, 3.403, 16.054], [1.917, 7.154, 15.087], [4.661, 3.835, 19.166], [8.389, 3.705, 15.988], [2.28, 1.678, 20.751], [6.777, 9.188, 17.172], [4.592, 2.001, 17.459], [9.116, 2.027, 15.731], [3.502, 0.581, 16.872], [5.421, 1.861, 12.359], [7.538, 8.694, 21.006], [8.835, 8.598, 17.001]]}, "run_times": ["melt and quench of 2 cells with the learned potential PET-MAD, 64 runs (168 atoms): 2,110 to 6,771 s each on 4 vCPUs (AMD EPYC, Intel Xeon).", "r²SCAN relaxation, 128 runs (168 atoms): 144 to 1,174 s each on 16 vCPUs (AMD EPYC, Intel Xeon).", "HSE06 single point, 4 runs (168 atoms): 467 to 1,101 s each on 16 vCPUs (AMD EPYC)."]}